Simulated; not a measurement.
{"material": "amorphous SiO₂/largely crystalline HfO₂ with an oxide layer of 75% Ge and 25% Zr", "family": "dipole layers between amorphous silica and largely crystalline hafnia", "design": {"dopant": "Zr", "codopant": "Ge", "share": 75}, "added_cations_1e14_per_cm2": {"Ge": 5.44, "Zr": 1.81}, "method": "Learned potentials made this structure. NEP89 quenched the two films, and PET-MAD relaxed them, and then, with every mass set to 25 u, melted the middle of the stack at 5000 K, held it at 3200 K for 4.5 ps, cooled it to 1400 K in 9 ps and then to 100 K, and relaxed it. r²SCAN at 500 eV (PAW, Γ point, dipole correction) then relaxed it for up to 12 steps, towards 0.12 eV/Å. Atoms tagged 0 stayed where the potentials put them, and those tagged 2 moved as one body. The undoped stacks' and crystalline oxides' values were calculated beforehand in the DFT code, with the same PAW files. A threshold shift is the vacuum step of a blank, which is the same stack with a layer of HfO₂, less this stack's.", "check_against_measurements": "This method missed its check: for six elements, differences between mean shifts were 0.32 V off, where 0.25 was allowed and predicting no change gives 0.44. That supports a large change's direction, and not its size. The other quantities are unchecked. No measured shift was compared for Ge. No measured shift was compared for Zr.", "limits": "There is no silicon channel, gate metal or fixed charge, and the layer was put at the interface by hand. The potentials have no explicit long-range electrostatics. PET-MAD's energies favour large dipoles more than r²SCAN's do, so it probably exaggerates differences between layers. The slab's free faces can set its gap. The melt's height is fixed by an assumed volume for each oxide, which the added thickness mostly repeats.", "note": "This is one small glass. Its step scatters from glass to glass by 0.6 to 1.2 V, depending on the layer, so only the mean of many is a prediction. A state's shares are as the DFT code divides it among the atoms, and another division would give other shares.", "zero_of_the_shifts": "The blank only adds HfO₂ to HfO₂, which should shift nothing, yet its vacuum step lies 0.26 ± 0.05 V from that of the stack with no layer, for an unknown cause. So the zero of these shifts is unsure by about that much, and those from the blank were mostly more negative than the measured ones. This layer's mean shift is negative from the blank and positive from the stack with no layer, so the calculation doesn't show which way it moves a threshold.", "threshold_shift_of_all_cells_V": {"mean": -0.076, "standard_error": 0.07, "cells": 124, "mean_from_the_stack_with_no_layer": 0.179}, "r2SCAN": {"vacuum_step_hafnia_less_silica_eV": -1.509, "slab_gap_eV": 4.281, "highest_filled_state_shares": {"O": 0.94, "Si": 0.0, "Hf": 0.05, "Ge": 0.0, "Zr": 0.0}, "lowest_empty_state_shares": {"O": 0.53, "Si": 0.01, "Hf": 0.18, "Ge": 0.2, "Zr": 0.09}, "threshold_shift_V": 0.533, "largest_force_left_eV_per_angstrom": 0.057, "dopants": {"Ge": {"effective_coordination_number": 4.0, "oxygen_bond_angstrom": 1.756, "share_of_its_oxygens_on_Si": 0.19, "share_of_its_oxygens_on_Hf": 0.62}, "Zr": {"effective_coordination_number": 4.74, "oxygen_bond_angstrom": 2.059, "share_of_its_oxygens_on_Si": 0.3, "share_of_its_oxygens_on_Hf": 0.5}}, "Si_O_Si_bridges": 44, "oxygens_on_one_Si": 8, "O_O_bonds": 0}, "structure_from_the_learned_potentials": {"cell_angstrom": [10.5, 10.5, 29.0], "elements": "O O O O O O Si O Si Si Si O O O O O Si Si Si O O O O O O Si Si Si O O O Si O O O O Si O O O O Si O O O O Si Si O O Si Si O O Si O O O O O Si Si Si Si O O O Si O O O Si O O Hf O O Hf O Hf O O O Hf O Hf O O O O Hf O Hf Hf Hf Hf O O O O O O Hf O O O Hf O Hf O O O O Hf O O Hf Hf O O O Hf O O Hf O Hf O O O Hf Hf O O O Hf Hf O O O O Hf O O O O Ge O O Ge O Zr O O O O Ge O Ge Ge O O Zr Ge O O O O", "tags": "101110011011010001010010011000100001011110010000100011110011111001010101211122122221221112212111211211222111121122221212211221122111221221112221111111111111111111111111", "positions_angstrom": [[8.235, 2.627, 9.961], [5.072, 6.774, 6.467], [6.068, 5.686, 9.584], [8.416, 4.306, 12.252], [2.564, 8.617, 10.802], [7.881, 7.636, 6.13], [1.552, 8.604, 6.473], [6.036, 8.283, 10.735], [4.506, 5.296, 9.64], [4.148, 9.952, 6.305], [8.066, 0.027, 13.535], [3.874, 6.516, 10.45], [2.979, 3.093, 6.374], [2.463, 4.059, 15.791], [3.766, 5.393, 8.197], [9.77, 1.144, 8.562], [4.413, 2.364, 6.606], [5.828, 8.761, 12.27], [8.202, 1.289, 8.966], [4.27, 3.943, 10.497], [1.189, 4.68, 7.956], [5.832, 3.13, 6.298], [2.144, 0.222, 12.21], [2.469, 7.542, 7.337], [9.342, 5.638, 5.409], [2.401, 7.018, 10.712], [3.699, 0.642, 11.894], [9.357, 4.074, 5.856], [6.7, 7.83, 8.322], [0.802, 9.751, 7.336], [1.281, 6.669, 9.621], [0.252, 5.694, 8.817], [4.373, 0.968, 5.758], [9.897, 6.681, 7.817], [2.63, 5.498, 5.874], [8.102, 6.704, 10.666], [3.447, 0.871, 8.759], [8.255, 1.257, 12.469], [0.559, 10.059, 10.051], [6.188, 2.594, 11.655], [2.017, 6.376, 12.154], [7.42, 2.819, 6.578], [1.883, 1.278, 8.576], [4.975, 4.672, 12.965], [0.444, 3.66, 5.768], [4.423, 2.023, 8.194], [1.805, 4.212, 6.5], [0.62, 0.262, 8.575], [7.235, 9.304, 12.869], [3.784, 10.035, 7.898], [9.432, 7.019, 6.277], [6.34, 7.835, 6.744], [4.751, 10.005, 12.428], [9.92, 5.03, 10.054], [6.753, 7.156, 9.825], [6.629, 5.867, 14.738], [8.34, 2.939, 5.17], [7.462, 1.465, 7.511], [5.367, 7.409, 13.046], [3.848, 0.68, 10.291], [4.823, 3.398, 11.946], [8.996, 5.493, 11.323], [5.188, 6.036, 13.896], [3.541, 6.37, 6.922], [8.438, 3.956, 7.254], [7.362, 0.459, 10.104], [2.795, 9.296, 5.6], [7.487, 1.812, 11.164], [5.598, 9.187, 6.18], [0.423, 8.672, 12.305], [0.24, 7.899, 5.733], [1.378, 9.569, 11.35], [7.678, 3.117, 21.812], [5.185, 4.083, 16.143], [2.25, 6.544, 19.556], [3.42, 5.923, 17.681], [7.677, 10.118, 21.813], [3.839, 1.364, 22.309], [9.269, 6.566, 18.602], [1.174, 6.612, 23.404], [7.721, 1.366, 23.769], [10.206, 6.614, 22.01], [10.205, 3.114, 22.013], [7.319, 3.148, 19.682], [2.468, 4.863, 23.78], [1.174, 3.112, 23.405], [0.512, 10.204, 18.264], [5.623, 9.938, 18.831], [8.828, 4.639, 20.118], [7.721, 4.865, 23.768], [6.428, 3.112, 23.399], [3.675, 8.199, 19.866], [9.091, 4.864, 22.297], [2.197, 3.292, 19.746], [2.596, 7.215, 16.068], [7.432, 10.286, 19.764], [0.028, 1.363, 23.825], [3.36, 4.908, 20.244], [9.554, 10.11, 13.994], [5.281, 1.362, 23.83], [3.539, 3.061, 18.202], [8.66, 8.605, 20.008], [1.174, 10.112, 23.405], [0.027, 4.864, 23.827], [2.427, 6.616, 21.823], [6.237, 4.745, 19.922], [10.004, 1.435, 18.452], [0.972, 1.593, 19.9], [4.783, 1.341, 18.576], [10.204, 10.113, 22.014], [3.068, 0.035, 18.19], [6.212, 1.462, 20.125], [4.952, 10.113, 22.017], [6.428, 6.612, 23.398], [2.468, 1.366, 23.782], [5.281, 8.362, 23.83], [0.154, 10.105, 15.582], [9.091, 1.363, 22.297], [1.107, 8.346, 20.0], [2.426, 3.118, 21.822], [7.678, 6.617, 21.812], [7.483, 6.255, 19.639], [0.982, 4.906, 19.292], [2.469, 8.365, 23.779], [3.84, 8.363, 22.308], [6.168, 7.395, 18.738], [10.18, 8.298, 18.439], [5.281, 4.863, 23.83], [7.72, 8.364, 23.767], [9.725, 1.26, 16.304], [1.934, 10.268, 19.796], [9.778, 4.754, 17.926], [0.027, 8.362, 23.827], [4.952, 3.113, 22.017], [8.733, 2.997, 18.081], [6.428, 10.112, 23.399], [9.092, 8.363, 22.297], [2.183, 9.25, 15.585], [8.829, 1.337, 20.181], [4.707, 0.835, 16.462], [4.952, 6.612, 22.016], [3.839, 4.862, 22.309], [2.426, 10.119, 21.823], [9.819, 5.112, 15.968], [7.544, 5.212, 17.595], [3.49, 1.399, 20.217], [4.823, 8.407, 18.518], [1.089, 7.084, 14.731], [1.348, 7.224, 17.748], [1.264, 2.776, 15.884], [9.762, 8.721, 16.548], [7.62, 1.593, 16.451], [8.194, 0.271, 17.987], [1.872, 1.114, 15.815], [0.74, 3.014, 17.597], [6.339, 2.423, 17.836], [0.742, 7.127, 13.064], [3.954, 6.314, 14.905], [6.777, 4.776, 16.123], [3.26, 10.397, 16.416], [9.841, 6.089, 12.733], [7.754, 3.456, 15.341], [9.304, 4.334, 14.21], [3.719, 4.342, 16.986], [3.873, 2.164, 12.484], [7.256, 0.567, 14.834], [0.273, 3.061, 14.452], [4.078, 8.509, 16.934]]}, "structure_after_r2SCAN": {"cell_angstrom": [10.5, 10.5, 29.0], "elements": "O O O O O O Si O Si Si Si O O O O O Si Si Si O O O O O O Si Si Si O O O Si O O O O Si O O O O Si O O O O Si Si O O Si Si O O Si O O O O O Si Si Si Si O O O Si O O O Si O O Hf O O Hf O Hf O O O Hf O Hf O O O O Hf O Hf Hf Hf Hf O O O O O O Hf O O O Hf O Hf O O O O Hf O O Hf Hf O O O Hf O O Hf O Hf O O O Hf Hf O O O Hf Hf O O O O Hf O O O O Ge O O Ge O Zr O O O O Ge O Ge Ge O O Zr Ge O O O O", "tags": "101110011011010001010010011000100001011110010000100011110011111001010101211122122221221112212111211211222111121122221212211221122111221221112221111111111111111111111111", "positions_angstrom": [[8.166, 2.637, 9.935], [5.072, 6.774, 6.467], [5.987, 5.674, 9.614], [8.11, 4.336, 12.059], [2.506, 8.568, 10.882], [7.881, 7.636, 6.13], [1.552, 8.604, 6.473], [5.817, 8.263, 10.647], [4.43, 5.265, 9.654], [4.148, 9.952, 6.305], [7.814, -0.017, 13.385], [3.781, 6.43, 10.523], [2.979, 3.093, 6.374], [1.999, 4.051, 15.562], [3.766, 5.393, 8.197], [9.77, 1.144, 8.562], [4.413, 2.364, 6.606], [5.611, 8.738, 12.181], [8.202, 1.289, 8.966], [4.124, 3.879, 10.418], [1.189, 4.68, 7.956], [5.832, 3.13, 6.298], [2.003, 0.205, 12.189], [2.469, 7.542, 7.337], [9.342, 5.638, 5.409], [2.326, 6.974, 10.767], [3.554, 0.633, 11.886], [9.357, 4.074, 5.856], [6.7, 7.83, 8.322], [0.802, 9.751, 7.336], [1.246, 6.672, 9.628], [0.252, 5.694, 8.817], [4.373, 0.968, 5.758], [9.897, 6.681, 7.817], [2.63, 5.498, 5.874], [8.016, 6.774, 10.593], [3.447, 0.871, 8.759], [8.053, 1.287, 12.424], [0.531, 10.006, 10.006], [6.009, 2.573, 11.555], [1.848, 6.328, 12.173], [7.42, 2.819, 6.578], [1.883, 1.278, 8.576], [4.744, 4.667, 12.86], [0.444, 3.66, 5.768], [4.423, 2.023, 8.194], [1.805, 4.212, 6.5], [0.62, 0.262, 8.575], [7.062, 9.238, 12.686], [3.784, 10.035, 7.898], [9.432, 7.019, 6.277], [6.34, 7.835, 6.744], [4.589, 10.0, 12.43], [9.836, 5.033, 9.995], [6.642, 7.164, 9.802], [6.27, 5.883, 14.645], [8.34, 2.939, 5.17], [7.462, 1.465, 7.511], [5.097, 7.415, 12.951], [3.787, 0.663, 10.296], [4.644, 3.367, 11.882], [8.828, 5.492, 11.195], [4.855, 6.046, 13.778], [3.541, 6.37, 6.922], [8.438, 3.956, 7.254], [7.294, 0.465, 10.052], [2.795, 9.296, 5.6], [7.338, 1.831, 11.092], [5.598, 9.187, 6.18], [0.257, 8.629, 12.214], [0.24, 7.899, 5.733], [1.282, 9.523, 11.338], [7.124, 3.105, 21.553], [4.72, 4.055, 15.876], [1.737, 6.52, 19.329], [2.96, 5.893, 17.466], [7.123, 10.106, 21.554], [3.285, 1.351, 22.05], [8.756, 6.547, 18.354], [0.619, 6.6, 23.146], [7.167, 1.353, 23.51], [9.651, 6.602, 21.752], [9.65, 3.102, 21.754], [6.802, 3.148, 19.418], [1.914, 4.851, 23.522], [0.62, 3.1, 23.146], [0.041, 10.175, 17.962], [5.118, 9.924, 18.615], [8.312, 4.622, 19.864], [7.167, 4.853, 23.509], [5.874, 3.1, 23.14], [3.151, 8.211, 19.61], [8.537, 4.852, 22.038], [1.692, 3.254, 19.48], [2.194, 7.199, 15.901], [6.924, 10.273, 19.515], [-0.527, 1.351, 23.566], [2.831, 4.877, 19.992], [9.295, 10.056, 13.823], [4.727, 1.35, 23.571], [3.071, 3.052, 17.954], [8.133, 8.586, 19.766], [0.62, 10.1, 23.146], [-0.527, 4.852, 23.568], [1.873, 6.604, 21.564], [5.714, 4.737, 19.694], [9.514, 1.402, 18.227], [0.465, 1.546, 19.666], [4.294, 1.336, 18.322], [9.65, 10.1, 21.755], [2.592, 0.031, 17.916], [5.694, 1.459, 19.866], [4.398, 10.101, 21.758], [5.874, 6.6, 23.139], [1.914, 1.354, 23.523], [4.726, 8.35, 23.571], [-0.249, 10.06, 15.483], [8.537, 1.351, 22.038], [0.58, 8.342, 19.767], [1.872, 3.105, 21.563], [7.124, 6.605, 21.553], [6.966, 6.239, 19.393], [0.473, 4.894, 19.07], [1.915, 8.353, 23.52], [3.286, 8.35, 22.049], [5.663, 7.37, 18.487], [9.664, 8.264, 18.195], [4.727, 4.851, 23.571], [7.166, 8.352, 23.508], [9.271, 1.249, 16.089], [1.448, 10.231, 19.519], [9.289, 4.724, 17.74], [-0.528, 8.35, 23.568], [4.398, 3.101, 21.758], [8.261, 2.954, 17.85], [5.874, 10.1, 23.14], [8.538, 8.351, 22.038], [1.755, 9.226, 15.35], [8.307, 1.318, 19.934], [4.288, 0.817, 16.212], [4.398, 6.6, 21.757], [3.285, 4.85, 22.05], [1.872, 10.107, 21.564], [9.341, 5.073, 15.787], [7.052, 5.122, 17.43], [2.972, 1.385, 19.951], [4.333, 8.399, 18.288], [0.664, 7.006, 14.648], [0.879, 7.221, 17.532], [0.817, 2.756, 15.683], [9.252, 8.656, 16.313], [7.162, 1.544, 16.225], [7.72, 0.225, 17.753], [1.443, 1.108, 15.611], [0.293, 2.984, 17.399], [5.86, 2.408, 17.573], [0.494, 7.074, 12.966], [3.572, 6.316, 14.723], [6.332, 4.696, 15.938], [2.83, 10.398, 16.148], [9.626, 6.029, 12.603], [7.293, 3.4, 15.125], [8.881, 4.294, 14.033], [3.268, 4.326, 16.739], [3.714, 2.152, 12.467], [6.902, 0.47, 14.629], [-0.164, 3.022, 14.249], [3.649, 8.513, 16.691]]}, "run_times": ["melt and quench of 2 cells with the learned potential PET-MAD, 64 runs (168 atoms): 2,061 to 5,232 s each on 4 vCPUs (AMD EPYC, Intel Xeon).", "r²SCAN relaxation, 128 runs (168 atoms): 105 to 713 s each on 16 vCPUs (AMD EPYC, Intel Xeon).", "HSE06 single point, 3 runs (168 atoms): 410 to 518 s each on 16 vCPUs (AMD EPYC)."]}